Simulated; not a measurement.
{"formula": "MnF4", "space_group": "I4_1md", "property": "refractive index and optical absorption", "method": {"name": "r²SCAN+U by independent particles, moved to HSE06's gap, without excitons, local fields, phonons or spin–orbit coupling", "program": "dft", "known_error": "We have no test on magnets, and in our tests on 54 other crystals with direct gaps over 1.2 eV, it missed the refractive index measured below the gap by 3% on average."}, "notes": ["In a magnet one shift for all transitions is crude, and those within an ion's own shell, which colour many such crystals, are missing.", "The onsets share the error of HSE06's gap. In our tests on 44 magnetic insulators of 3d metals, HSE06 missed the measured gap, mostly an edge of absorption, by 0.7 eV on average, and was usually too wide.", "The remaining notes are on the crystal's structure and ground state.", "In our tests on five chlorides and bromides, the gap in r²SCAN with a U was up to 1.5 eV too narrow. We have tested no fluoride, whose gap may be several eV too narrow.", "r²SCAN+U can choose the wrong magnetic order, or give one to a crystal that really has none."], "structure": {"cell": {"a": 6.323, "c": 5.707}, "sites": [["Mn", "4a", 0, 0, 0], ["F", "8b", 0, 0.2004, 0.7998], ["F", "8b", 0, 0.206, 0.2543]], "relaxed_in": "r²SCAN+U (U = 1.7 eV on Mn)", "starting_structure": "a calculated one from the Alexandria database"}, "values": {"refractive_index_at_long_wavelengths": 1.75, "electronic_permittivity": 3.06, "refractive_index_at_589_nm": 1.79, "refractive_index_at_589_nm_by_polarisation": {"across c": 1.8, "along c": 1.77}, "birefringence_at_long_wavelengths": 0.022, "birefringence_at_589_nm": 0.028, "abbe_number": 27, "onset_of_direct_absorption_at_1_per_μm_eV": 4.12, "onset_above_band_gap_eV": 0.19, "onset_of_direct_absorption_at_10_per_μm_eV": 4.5, "direct_absorption_at_589_nm_per_μm": 0, "efficiency_of_an_ideal_solar_cell_0.5_μm_thick_by_direct_absorption_percent": 0.0}, "ground_state": {"method": "r²SCAN+U", "program": "dft", "energy_above_hull_meV_per_atom": 0, "magnetic_order": "ferromagnetic"}, "notes_on_the_results": {"notes": ["Every transition is moved up by 1.62 eV, which makes the least direct gap 3.97 eV, as in HSE06. The band gap in HSE06 is 3.93 eV, and without phonons nothing is absorbed between the two.", "The transition across r²SCAN+U's least direct gap, at Γ, is forbidden or nearly so: its Kane energy 2|p|²/m is under 0.01 eV. The first transition at that point whose mean Kane energy is 1 eV or more lies 1.91 eV higher.", "Some polarisation reaches 1 per μm at 4.09 eV, and at 4.42 eV all of them do, a spread of 0.33 eV. By axis, it is first reached at 4.09 eV across c and 4.42 eV along c.", "Up to 11 eV, the mean ε₂, smoothed by 0.1 eV, has peaks of 0.70 at 4.6 eV, 3.4 at 6.3 eV, 6.4 at 7.3 eV and 0.82 at 10.8 eV."]}, "run_times": {"this_property": ["HSE06 single point with band energies (10 atoms, 4×4×4 k-mesh, bands at 2 k-points, spin-polarised): 13 s on 16 vCPUs (AMD EPYC).", "r²SCAN+U single point with independent-particle optics (10 atoms, 8×8×8 k-mesh, 83 bands, k·p interpolation between the k-points, spin-polarised): 2.7 min on 4 vCPUs (Intel Xeon).", "r²SCAN+U single point with independent-particle optics (10 atoms, 8×8×8 k-mesh, 1 k-point for the optics, 25 empty bands, spin-polarised): 1.9 min on 4 vCPUs (Intel Xeon).", "Together these used 22 vCPU-minutes."]}}